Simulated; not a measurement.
{"formula": "BaAg2AlF8", "space_group": "P-1", "property": "magnetic ground state among collinear orders", "method": {"name": "r²SCAN", "program": "dft", "known_error": "On insulators without a U in our tests, it told rightly whether a magnet has a net moment or is an antiferromagnet in 124 of 135, missed measured ordered moments by 0.4 μB on average, and gave an order to 9 of 22 that really have none. Its competing phases and elements may have used any of our builds. Put on one zero, their energies agreed within 0.13 meV per atom in nine of ten, but about one magnetic run in fifty ended in another state."}, "notes": ["The moments are spins alone, and a site's is that within a sphere whose radius is about 0.4 of its atom's shortest bond.", "A label such as F4 counts that element's sites, in the structure's order."], "caution": "Some of these results are doubtful; see the notes after them.", "structure": {"cell": {"a": 5.182, "b": 4.951, "c": 6.883, "alpha": 67.01, "beta": 85.43, "gamma": 82.66}, "sites": [["Ag", "2i", 0.4694, 0.4075, 0.2859], ["Ba", "1a", 0, 0, 0], ["Al", "1b", 0, 0, 0.5], ["F", "2i", 0.0137, 0.6785, 0.7491], ["F", "2i", 0.2252, 0.7964, 0.3793], ["F", "2i", 0.2648, 0.1222, 0.5876], ["F", "2i", 0.4591, 0.2509, 1.0147]], "relaxed_in": "r²SCAN", "starting_structure": "a calculated one from the Alexandria database"}, "values": {"magnetic_order": "ferromagnetic", "kind_of_order_is_decided_in_this_method": false, "net_moment_μB_per_formula_unit": 1.0, "magnetisation_T": 0.072, "site_moments_μB": {"Ag": 0.3, "F4": 0.14}, "list_of_orders": [{"order": "parallel spins", "energy_meV_per_magnetic_atom": 0}, {"order": "spins opposed in none of the Ag–Ag pairs at 3.46 Å, none at 3.95 Å, all at 5.18 Å and all at 5.65 Å", "energy_meV_per_magnetic_atom": 0.1}, {"order": "spins opposed in all of the Ag–Ag pairs at 3.46 Å, none at 3.95 Å, none at 5.18 Å and all at 5.65 Å", "energy_meV_per_magnetic_atom": 0.2}, {"order": "spins opposed in none of the Ag–Ag pairs at 3.46 Å, all at 3.95 Å, none at 5.18 Å and none at 5.65 Å", "energy_meV_per_magnetic_atom": 0.2}]}, "ground_state": {"method": "r²SCAN", "program": "dft", "energy_above_hull_meV_per_atom": 70}, "notes_on_the_results": {"notes": ["By their coarse meshes of k-points, the list's energies can be several meV off.", "The crystal's relaxation moved far from the starting structure.", "The magnetic order is undecided, since the lowest states are too close to rank with confidence. One of them has opposed spins and no net moment, and the values are for another.", "This is the lowest state found from 25 collinear starts. The list's distances and energies, per Ag, are from rougher runs with fewer k-points, on the structure relaxed from parallel spins. With the full k-points, and relaxed only where that promised a gain, the best other state lies 0.1 meV per Ag higher. In the rougher runs, an opposed order at +0.3 meV per Ag has a gap in r²SCAN that is 0.14 eV wider than parallel spins'. The list leaves out further states, from +0.2 up.", "In r²SCAN, a gap as narrow as this crystal's is often half the real one, or less."]}}